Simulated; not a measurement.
{"formula": "Ba2OSe", "space_group": "P4/nmm", "property": "electronic permittivity and Born charges", "method": {"name": "HSE06 perturbation theory, with the ions held, on the structure from r²SCAN+rVV10", "program": "dft", "known_error": "In our tests of HSE06 on 19 crystals without moments, the electronic permittivity was typically 2% from the measured one, and at worst 35% too low."}, "notes": ["The indices and the reflectance, at normal incidence, hold well below the gap and above the vibrations, and the polarisability is by Clausius and Mossotti's relation. A single permittivity is a mean over directions, and the single index and the reflectance follow from the mean electronic permittivity. The principal indices are listed lowest first, and the birefringence is their spread.", "Tensors have x along a and y in the plane of a and b, and a Born tensor is that of the atom at its site's listed position, with a row for each direction of the field. An element's sites are numbered in the structure's order.", "The structure's stability wasn't tested in HSE06.", "The remaining notes are on the crystal's structure and ground state.", "The gap in r²SCAN+rVV10 is typically 20 to 30% too narrow, by our tests."], "values": {"electronic_permittivity": 4.39, "refractive_index": 2.1, "principal_refractive_indices": [2.067, 2.11, 2.11], "birefringence": 0.043, "reflectance_below_the_gap": 0.125, "electronic_polarisability_Å3_per_formula_unit": 14.7, "electronic_permittivity_tensor": [[4.45, 0, 0], [0, 4.45, 0], [0, 0, 4.27]], "born_charges_e": [{"site": "Ba1", "mean": 2.79, "tensor": [[2.99, 0, 0], [0, 2.99, 0], [0, 0, 2.38]]}, {"site": "Ba2", "mean": 2.58, "tensor": [[2.4, 0, 0], [0, 2.4, 0], [0, 0, 2.94]]}, {"site": "O", "mean": -2.92, "tensor": [[-2.84, 0, 0], [0, -2.84, 0], [0, 0, -3.07]]}, {"site": "Se", "mean": -2.45, "tensor": [[-2.55, 0, 0], [0, -2.55, 0], [0, 0, -2.25]]}]}, "structure": {"origin_choice": 2, "cell": {"a": 4.903, "c": 9.677}, "sites": [["Ba", "2a", 0.75, 0.25, 0], ["Ba", "2c", 0.25, 0.25, 0.3445], ["O", "2c", 0.25, 0.25, 0.0948], ["Se", "2c", 0.25, 0.25, 0.6996]], "relaxed_in": "r²SCAN+rVV10", "starting_structure": "a calculated one from the Alexandria database"}, "ground_state": {"method": "r²SCAN+rVV10", "program": "dft", "energy_above_hull_meV_per_atom": 29, "magnetic_order": "none"}, "run_times": {"this_property": ["HSE06 single point (8 atoms, 18 k-points): 15 s on 16 vCPUs (Intel Xeon).", "HSE06 DFPT permittivity and Born charges with their ground state (8 atoms, 18 k-points, further k-points of its own for the field's response): 92 s on 16 vCPUs (Intel Xeon).", "Together these used 29 vCPU-minutes."]}}